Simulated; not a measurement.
{"subject": "Diffusion of one C adatom on monolayer WS₂", "series": ["Adatoms on monolayer WS₂, in which the adatom changes", "C adatoms on free-standing monolayers, in which the monolayer changes"], "substrate": "The cell has W₁₆S₃₂ and one adatom, in 12.68 × 12.68 Å at 60°, and is 18.6 Å high. The sheet is free-standing, with no atom held, and its unstrained r²SCAN+rVV10 lattice constant is 3.170 Å. The clean slab was relaxed in each semilocal method, also from one random shake, which found nothing lower by over 0.02 eV.", "method": {"r²SCAN+rVV10": "Plane-wave PAW in the DFT code, with a cutoff of 450 eV (the middle of a smooth one), 2 × 2 k-points centred on Γ, Gaussian smearing of 0.01 eV extrapolated to zero, and a dipole correction. Spin is collinear, with a free moment. Each site and saddle is converged to 0.03 eV/Å on DFT's own forces, and each saddle's DFT curvature along its path is negative or nearly zero, unless a doubt says otherwise. Forces had an SCF tolerance of 1e-6 eV an atom, which is looser than the default. Each energy had the default, and the program's search for lower electronic states.", "rev-vdW-DF2": "Converged in the same way at its own lattice constant (+0.1%), with a cutoff of 420 eV. Its points began at r²SCAN+rVV10's, and it had no search of its own for other sites or paths.", "PBEsol": "Converged in the same way at its own lattice constant (-0.8%), with a cutoff of 420 eV. Its points began at r²SCAN+rVV10's, and it had no search of its own for other sites or paths.", "HSE06+D3(BJ)": "Single points on r²SCAN+rVV10's structures, at 420 eV, with the search for lower electronic states. D3 has its published weights, under which its coefficients can jump along a path, so the barriers are HSE06's without it. Only each route's highest saddle was repeated.", "search": "The learned potential PET-MAD-S v1.6.0, corrected to this case's 28 r²SCAN+rVV10 points, proposed the structures. From 6 unlike places it found 3 sites and traced 2 paths between sites. Exchange with the surface's atoms isn't covered. Every energy here is DFT's, but which sites a saddle joins, and the stability of each point in other directions, rest on that corrected potential.", "left_out": "The energies have no zero-point or thermal part, and no spin–orbit coupling. The cell is neutral, and the surface has no defects but those named."}, "known_errors": ["Against 87 measured barriers on flat faces, mostly of metals, r²SCAN+rVV10's median error is 26% (0.08 eV), more often too high than too low, which misses our mark of 20%. Between cases that share an adatom or a substrate and differ by over 0.1 eV, it has the right order in 169 of 186 pairs, with a mean error of 47% of the mean difference. The measurements have errors too, and those of different laboratories sometimes differ severalfold. Only 9 of them aren't on metals (Ge(001), Si(001), TiO2(110), graphene), and there the median error is 31% (0.09 eV), or 26% in PBEsol.", "Against 26 measured adsorption energies of metal atoms, nearly all on metals, r²SCAN+rVV10's median error is 26% (0.53 eV; always guessing the measured median gives 15%), and it binds too strongly in 21. That misses our mark of 10%.", "A harder search from other starts, begun on another potential, was made for 10 random cases of this sort. It changed 1 of 8 barriers by over 0.03 eV (+0.03 eV), and 1 more had a value in only one of the searches. Rearranged structures are only met by chance, and it met one over 0.1 eV below the usual search's lowest in none of those cases. In one its lowest site was 0.4 eV (15%) higher.", "In 5 random cases on sheets, a wider cell changed barriers by a mean of 0.01 eV (2% of their mean size) and at most 0.02 eV, and adsorption energies by a mean of 0.03 eV (1% of their mean size) and at most 0.08 eV. In 1 case the larger cell gave no barrier."], "meanings": "An adsorption energy is from the clean slab and the free atom, and is negative where the atom binds. A barrier for hopping is the highest saddle on the lowest route that was found from the adatom's lowest site to a copy of it, less that site's energy. A structure counts as rearranged, and not as a site, if an atom of the slab has left its place, or if the adatom lies over 2 Å below where it would touch the slab from above (by covalent radii).", "doubts": ["Some of these results are doubtful; see the notes after them."], "energies_eV": {"barrier for hopping, in the easiest direction": {"r²SCAN+rVV10": 0.753, "rev-vdW-DF2": 0.486, "PBEsol": 0.318, "HSE06": 0.788}, "adsorption energy": {"r²SCAN+rVV10": -1.749, "rev-vdW-DF2": -1.839, "PBEsol": -2.12, "HSE06+D3(BJ)": -1.733}}, "agreement_between_methods": ["The barrier for hopping spans 0.470 eV among these 4 methods, or 80% of their mean size.", "The adsorption energy spans 0.387 eV among these 4 methods, or 21% of their mean size.", "They agree on the sign of each energy that more than one of them gives."], "rates_per_second": {"about": "At 25, 100, 250 and 400 °C, for crossing one copy of that saddle from the site that its barrier counts from, by transition-state theory with no tunnelling or recrossing. Every method takes r²SCAN+rVV10's prefactors, which treat the adatom alone, on a held slab, as a quantum harmonic oscillator. The prefactors haven't been checked against measurements, and an error of 0.1 eV in a barrier changes a rate 49-fold at 25 °C and 5.6-fold at 400 °C.", "hopping, in the easiest direction": {"prefactor": "2.5e12, 2.5e12, 2.5e12, 2.5e12 (from vibrations of 3.9, 3.9 and 17.9 THz at the site, and 5.9 and 18.2 THz across the saddle)", "r²SCAN+rVV10": "4.7e-1, 1.7e2, 1.4e5, 5.8e6", "rev-vdW-DF2": "1.5e4, 6.8e5, 5.2e7, 5.8e8", "PBEsol": "1.1e7, 1.3e8, 2.2e9, 1.1e10", "HSE06": "1.2e-1, 5.7e1, 6.5e4, 3.2e6", "fastest_over_slowest": "8.8e7, 2.2e6, 3.4e4, 3.3e3"}}, "routes_in_r²SCAN+rVV10": {"barrier for hopping, in the easiest direction": "Routes of this height span the whole plane. On the corrected potential one of them has 2 moves, of 1.8 and 1.8 Å, and advances by (1.6, -2.8) Å."}, "sites_and_saddles_in_r²SCAN+rVV10": {"lowest site": {"place": "the site above S", "nearest_neighbours_A": "1 S at 1.71", "height_over_the_clean_slab's_outermost_atom_A": 1.69, "most_displaced_atom_of_the_slab": "W, by 0.03 Å", "adatom's_Bader_charge_e": -0.21, "adatom's_Hirshfeld_moment_muB": 1.26, "cell's_moment_muB": 2.0, "highest_filled_and_lowest_empty_level_at_the_sampled_k_points_from_the_vacuum_eV": {"r²SCAN+rVV10": [-6.1, -4.4], "HSE06+D3(BJ)": [-6.38, -4.09]}, "atoms_around_the_adatom_A": "C 0.00 0.00 0.00; S 0.00 0.00 -1.71; S -1.58 2.75 -1.69; S -3.17 0.00 -1.69; S 1.59 2.75 -1.69; S -1.59 -2.75 -1.69; S 3.18 0.00 -1.69; S 1.59 -2.75 -1.69; W -1.61 -0.93 -3.26; W 0.00 1.86 -3.26; W 1.61 -0.93 -3.26"}, "saddle of the hop": {"energy_over_the_lowest_site_eV": 0.753, "place": "0.5 Å from a bond's middle", "nearest_neighbours_A": "1 S at 1.68", "height_over_the_clean_slab's_outermost_atom_A": 1.22, "most_displaced_atom_of_the_slab": "S, by 0.10 Å", "adatom's_Bader_charge_e": -0.27, "adatom's_Hirshfeld_moment_muB": -0.07, "highest_filled_and_lowest_empty_level_at_the_sampled_k_points_from_the_vacuum_eV": {"r²SCAN+rVV10": [-5.12, -4.29], "HSE06+D3(BJ)": [-5.36, -4.0]}, "adatom's_rough_share_of_the_motion_along_the_path": 0.83, "atoms_around_the_adatom_A": "C 0.00 0.00 0.00; S -1.16 0.30 -1.18; S 1.96 0.23 -1.15; W 0.40 -0.73 -2.74; S 0.41 -2.59 -1.23; S 0.39 2.97 -1.21; W -1.17 2.09 -2.81; S -2.76 -2.55 -1.20; W 1.97 2.04 -2.77; W -2.77 -0.74 -2.77"}, "other site 1": {"energy_over_the_lowest_site_eV": 0.526, "place": "0.7 Å from the site above W", "nearest_neighbours_A": "2 S at 1.76, 1 W at 2.55", "height_over_the_clean_slab's_outermost_atom_A": 0.97, "most_displaced_atom_of_the_slab": "S, by 0.20 Å", "adatom's_Bader_charge_e": -0.4, "adatom's_Hirshfeld_moment_muB": 0.0, "highest_filled_and_lowest_empty_level_at_the_sampled_k_points_from_the_vacuum_eV": {"r²SCAN+rVV10": [-5.07, -4.32]}, "atoms_around_the_adatom_A": "C 0.00 0.00 0.00; S 0.43 -1.49 -0.83; S -1.07 1.12 -0.83; W 0.58 0.34 -2.46; S 2.25 1.30 -1.00; S -2.64 -1.53 -0.96; W -2.61 0.29 -2.53; W -1.05 -2.40 -2.53; W -0.98 3.07 -2.52; W 2.17 -2.38 -2.52; S 0.60 3.99 -0.96; S 3.76 -1.48 -0.96"}}, "clean_surface": {"band_edges_on_a_Γ_centred_3x3_mesh_from_the_vacuum_eV": {"r²SCAN+rVV10": [-5.95, -3.98], "HSE06+D3(BJ)": [-6.12, -3.79]}, "the_same_at_the_k_points_of_the_adatom's_runs,_which_can_miss_the_edges": {"r²SCAN+rVV10": [-5.98, -3.7], "HSE06+D3(BJ)": [-6.19, -3.47]}}, "free_atom": {"moment_muB": {"r²SCAN+rVV10": 2.0, "rev-vdW-DF2": 2.0, "PBEsol": 2.0, "HSE06+D3(BJ)": 2.0}}, "notes_on_the_results": {"doubts": ["In r²SCAN+rVV10, rev-vdW-DF2, PBEsol and HSE06+D3(BJ) the spin differs between a site and its saddle. The barrier assumes that it changes freely, and a crossing of the two states elsewhere on the path could lie higher."]}, "run_times": ["r²SCAN+rVV10 scan of a sheet's lattice constant in the DFT code (3 atoms): 13 s on 8 vCPUs (AMD EPYC).", "r²SCAN+rVV10 relaxation of a clean slab (48 atoms): 66 s on 16 vCPUs (AMD EPYC).", "search for sites and paths on the learned potential PET-MAD-S v1.6.0 (49 atoms): 65 s on 8 vCPUs (AMD EPYC).", "r²SCAN+rVV10 single points that steer the search in the DFT code, 6 runs (49 atoms): 74 to 217 s each on 16 vCPUs (AMD EPYC, AMD EPYC 9755, Intel Xeon).", "search for sites and paths on the learned potential PET-MAD-S v1.6.0, corrected to the DFT points so far, 4 runs (49 atoms): 86 to 653 s each on 8 vCPUs (AMD EPYC).", "r²SCAN+rVV10 points that settle a minimum, and its search for lower states, in the DFT code, 2 runs (49 atoms): 190 to 263 s each on 16 vCPUs (AMD EPYC).", "r²SCAN+rVV10 points that settle a saddle, and its search for lower states, in the DFT code (49 atoms): 518 s on 16 vCPUs (AMD EPYC).", "r²SCAN+rVV10 single point of a clean slab, with the search for lower states, in the DFT code (48 atoms): 67 s on 16 vCPUs (AMD EPYC).", "r²SCAN+rVV10 states of a free atom in the DFT code (1 atoms): 32 s on 8 vCPUs (AMD EPYC).", "r²SCAN+rVV10 single point of a clean slab, for its band edges, in the DFT code (48 atoms): 16 s on 32 vCPUs (Intel Xeon).", "r²SCAN+rVV10 single points for the adatom's vibrations in the DFT code, 2 runs (49 atoms): 159 to 298 s each on 16 vCPUs (AMD EPYC 9755, Intel Xeon 6975P-C).", "rev-vdW-DF2 scan of a sheet's lattice constant in the DFT code (3 atoms): 23 s on 8 vCPUs (AMD EPYC).", "rev-vdW-DF2 relaxation of a clean slab, 2 runs (48 atoms): 11 to 73 s each on 16 vCPUs (AMD EPYC, Intel Xeon 6975P-C).", "rev-vdW-DF2 single point of a clean slab, with the search for lower states, in the DFT code (48 atoms): 62 s on 16 vCPUs (Intel Xeon).", "rev-vdW-DF2 states of a free atom in the DFT code (1 atoms): 68 s on 8 vCPUs (AMD EPYC).", "rev-vdW-DF2 points that settle a minimum, and its search for lower states, in the DFT code (49 atoms): 261 s on 16 vCPUs (Intel Xeon).", "rev-vdW-DF2 points that settle a saddle, and its search for lower states, in the DFT code (49 atoms): 263 s on 16 vCPUs (AMD EPYC).", "PBEsol scan of a sheet's lattice constant in the DFT code (3 atoms): 12 s on 8 vCPUs (AMD EPYC).", "PBEsol relaxation of a clean slab, 2 runs (48 atoms): 9 to 92 s each on 16 vCPUs (AMD EPYC, Intel Xeon).", "PBEsol single point of a clean slab, with the search for lower states, in the DFT code (48 atoms): 34 s on 16 vCPUs (AMD EPYC).", "PBEsol states of a free atom in the DFT code (1 atoms): 39 s on 8 vCPUs (AMD EPYC).", "PBEsol points that settle a minimum, and its search for lower states, in the DFT code (49 atoms): 192 s on 16 vCPUs (Intel Xeon).", "PBEsol points that settle a saddle, and its search for lower states, in the DFT code (49 atoms): 317 s on 16 vCPUs (Intel Xeon).", "HSE06+D3(BJ) single point of a clean slab, with the search for lower states, in the DFT code (48 atoms): 701 s on 32 vCPUs (AMD EPYC 9755).", "HSE06+D3(BJ) states of a free atom in the DFT code (1 atoms): 35 s on 8 vCPUs (AMD EPYC 9755).", "HSE06+D3(BJ) single point of a clean slab, for its band edges, in the DFT code (48 atoms): 32 s on 32 vCPUs (Intel Xeon).", "HSE06+D3(BJ) single points, with the search for lower states, in the DFT code (49 atoms): 45 s on one H100."]}